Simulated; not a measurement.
{"formula": "Zr2(PO4)2(SeO4)", "space_group": "Cc", "property": "refractive index and optical absorption", "method": {"name": "r²SCAN by independent particles, moved to HSE06's gap, without excitons, local fields, phonons or spin–orbit coupling", "program": "dft", "known_error": "In our tests on 54 crystals with direct gaps over 1.2 eV, it missed the refractive index measured below the gap by 3% on average, while Abbe numbers were about a quarter too high, and absorption near the edge was often only half the measured."}, "notes": ["Coordinates of k are in the reciprocal axes of the conventional cell.", "The remaining notes are on the crystal's structure and ground state.", "The gap in r²SCAN is typically 20 to 30% too narrow, by our tests."], "structure": {"cell": {"a": 15.538, "b": 9.019, "c": 9.275, "beta": 124.07}, "sites": [["Zr", "4a", 0, 0.2306, 0], ["Zr", "4a", 0.2155, 0.2543, 0.6441], ["P", "4a", 0.1124, 0.0274, 0.8272], ["P", "4a", 0.2472, 0.3933, 0.3257], ["Se", "4a", 0.4588, 0.0964, 0.8075], ["O", "4a", 0.0332, 0.068, 0.1702], ["O", "4a", 0.0485, 0.1234, 0.8715], ["O", "4a", 0.0617, 0.3231, 0.4692], ["O", "4a", 0.1473, 0.3209, 0.1747], ["O", "4a", 0.1702, 0.1279, 0.7764], ["O", "4a", 0.1859, 0.072, 0.4809], ["O", "4a", 0.2422, 0.4389, 0.7904], ["O", "4a", 0.2549, 0.368, 0.4967], ["O", "4a", 0.3447, 0.3296, 0.3446], ["O", "4a", 0.3646, 0.1668, 0.8156], ["O", "4a", 0.463, 0.0821, 0.3317], ["O", "4a", 0.4433, 0.127, 0.6218]], "relaxed_in": "r²SCAN", "starting_structure": "a guess, made by putting other elements into another crystal's structure, and relaxing or resizing it with learned potentials"}, "values": {"refractive_index_at_long_wavelengths": 1.66, "electronic_permittivity": 2.75, "refractive_index_at_589_nm": 1.68, "refractive_index_at_589_nm_by_polarisation": {"at 44° from a": 1.67, "along b": 1.69, "at 10° from c": 1.69}, "birefringence_at_long_wavelengths": 0.019, "birefringence_at_589_nm": 0.021, "abbe_number": 44, "onset_of_direct_absorption_at_1_per_μm_eV": 5.67, "onset_above_band_gap_eV": 0.24, "onset_of_direct_absorption_at_10_per_μm_eV": 6.46, "direct_absorption_at_589_nm_per_μm": 0, "efficiency_of_an_ideal_solar_cell_0.5_μm_thick_by_direct_absorption_percent": 0.0}, "ground_state": {"method": "r²SCAN", "program": "dft", "energy_above_hull_meV_per_atom": 0, "magnetic_order": "none"}, "notes_on_the_results": {"notes": ["Every transition is moved up by 1.26 eV, which makes the least direct gap 5.43 eV, as in HSE06. That is also its band gap.", "The transition across r²SCAN's least direct gap, at the zone-boundary point k = (1, 0, 0), is weak: its Kane energy 2|p|²/m is 0.03 eV, as a mean over polarisations. The first transition at that point whose mean Kane energy is 1 eV or more lies 1.24 eV higher.", "Some polarisation reaches 1 per μm at 5.64 eV, and at 5.79 eV all of them do, a spread of 0.14 eV. The first polarisation lies along b and the last nearly perpendicular to the bc plane, 90° apart.", "Up to 12 eV, the mean ε₂, smoothed, has a peak of 3.0 at 7.1 eV.", "The onsets share the error of HSE06's gap. In our tests on crystals other than halides to which it gave 4 to 6 eV, HSE06 missed 14 measured band gaps by 0.4 eV on average, nearly always too narrow, and 28 edges of absorption by as much, either way."]}, "run_times": {"this_property": ["HSE06 single point with band energies (34 atoms, 12 k-points, bands at 4 k-points): 86 s on 16 vCPUs (AMD EPYC).", "r²SCAN single point with independent-particle optics, 2 runs (34 atoms, 36 k-points): 37 s (1 k-point for the optics, 82 empty bands) and 9.5 min (131 empty bands) on 16 vCPUs (AMD EPYC).", "Together these used 3.1 vCPU-hours."]}}